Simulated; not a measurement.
{"material": "amorphous SiO₂/largely crystalline HfO₂ with an oxide layer of Nb, at 10.9×10¹⁴ cations/cm²", "family": "thinner and thicker dipole layers between amorphous silica and largely crystalline hafnia", "design": {"dopant": "Nb", "codopant": null, "share": 50, "cations": 12}, "added_cations_1e14_per_cm2": {"Nb": 10.88}, "method": "Learned potentials made this structure. NEP89 quenched the two films, and PET-MAD relaxed them, and then, with every mass set to 25 u, melted the middle of the stack at 5000 K, held it at 3200 K for 4.5 ps, cooled it to 1400 K in 9 ps and then to 100 K, and relaxed it. r²SCAN at 500 eV (PAW, Γ point, dipole correction) then relaxed it for up to 12 steps, towards 0.12 eV/Å. Atoms tagged 0 stayed where the potentials put them, and those tagged 2 moved as one body. The undoped stacks' and crystalline oxides' values were calculated beforehand in the DFT code, with the same PAW files. A threshold shift is the vacuum step of a blank, which is the same stack with a layer of HfO₂, less this stack's. The blank's layer has as many cations as this one. What HSE06 adds to the blank is taken from a blank with eight. No cell was tested for whether bonds still join the silica to the hafnia.", "check_against_measurements": "At this dose the method failed its check. With La, Al and Y, mean shifts from the blank were 0.37 V off, where predicting no shift gives 0.29, though the three came out in the measured order. From the stack with no layer, which wasn't the check's zero, they were 0.20 V off. The measured values were interpolated or scaled from other doses, and the other elements and quantities are unchecked at this one. No measured shift was compared for Nb.", "limits": "There is no silicon channel, gate metal or fixed charge, and the layer was put at the interface by hand. The potentials have no explicit long-range electrostatics. PET-MAD's energies favour large dipoles more than r²SCAN's do, so it probably exaggerates differences between layers. The slab's free faces can set its gap. The melt's height is fixed by an assumed volume for each oxide, which the added thickness mostly repeats.", "note": "This is one small glass. Its step scatters from glass to glass by 0.6 to 1.2 V, depending on the layer, so only the mean of many is a prediction. A state's shares are as the DFT code divides it among the atoms, and another division would give other shares.", "zero_of_the_shifts": "The blank only adds HfO₂ to HfO₂, which should shift nothing, yet its vacuum step lies 0.41 ± 0.05 V from that of the stack with no layer, for an unknown cause. So the zero of these shifts is unsure by about that much, and those from the blank were mostly more negative than the measured ones.", "threshold_shift_of_all_cells_V": {"mean": -0.447, "standard_error": 0.063, "cells": 127, "mean_from_the_stack_with_no_layer": -0.03}, "r2SCAN": {"vacuum_step_hafnia_less_silica_eV": -0.857, "slab_gap_eV": 3.003, "highest_filled_state_shares": {"Si": 0.0, "O": 0.95, "Hf": 0.04, "Nb": 0.0}, "lowest_empty_state_shares": {"Si": 0.01, "O": 0.3, "Hf": 0.01, "Nb": 0.69}, "threshold_shift_V": -0.659, "largest_force_left_eV_per_angstrom": 0.071, "dopants": {"Nb": {"effective_coordination_number": 4.63, "oxygen_bond_angstrom": 1.917, "share_of_its_oxygens_on_Si": 0.4, "share_of_its_oxygens_on_Hf": 0.34}}, "Si_O_Si_bridges": 38, "oxygens_on_one_Si": 20, "O_O_bonds": 0}, "structure_from_the_learned_potentials": {"cell_angstrom": [10.5, 10.5, 32.0], "elements": "Si Si O O O Si O Si Si O O Si O O Si O O O O O O Si O O Si Si Si Si O O O Si O O O O Si O Si O O O O O Si O O O Si O O Si O Si O O Si O O O Si O Si O O O O O Si O Si O Hf O Hf O O O O O O O O O Hf Hf Hf Hf O O O O O O O Hf Hf Hf O O O O O Hf Hf O O O O Hf O Hf O O O Hf O Hf Hf O Hf O O Hf O O O O Hf Hf Hf O Hf O O O O O Hf O Hf O O O O Nb O Nb O Nb O O Nb O O O O Nb O O Nb O O O Nb O O O O O O O Nb O O O O Nb O O O O Nb Nb Nb O", "tags": "110100111011100001001011010000100110001000000011011111000101111100111011111111111121212121222112112221222221222212122122121212212121112121111222111111111111111111111111111111111111111111", "positions_angstrom": [[8.313, 1.782, 16.625], [5.731, 7.522, 9.74], [6.332, 1.3, 5.444], [5.621, 5.635, 13.042], [5.314, 8.679, 8.652], [4.929, 1.329, 6.298], [5.115, 1.801, 11.911], [8.149, 4.274, 10.783], [8.565, 3.254, 14.106], [9.841, 3.925, 7.172], [6.63, 4.116, 11.264], [10.168, 2.165, 10.373], [0.988, 4.958, 12.418], [1.359, 10.039, 5.691], [8.41, 9.022, 7.638], [3.289, 8.158, 5.871], [5.456, 6.79, 6.668], [9.185, 3.511, 20.185], [3.045, 9.826, 7.884], [9.927, 9.384, 7.209], [4.495, 6.546, 10.226], [8.284, 3.799, 7.633], [0.414, 10.335, 13.472], [7.302, 8.886, 16.309], [10.483, 0.13, 6.336], [6.903, 7.872, 15.104], [7.74, 1.018, 6.219], [6.879, 6.454, 7.362], [4.402, 2.863, 6.378], [0.426, 1.409, 7.206], [9.143, 0.992, 9.861], [3.821, 6.833, 6.65], [3.861, 0.31, 5.608], [9.234, 3.16, 11.259], [4.63, 9.836, 12.713], [8.003, 7.577, 7.033], [0.567, 2.962, 7.598], [3.082, 6.84, 8.129], [2.453, 5.301, 11.839], [7.867, 2.301, 7.205], [8.279, 9.181, 9.23], [9.19, 0.723, 5.465], [6.716, 6.516, 8.981], [3.444, 5.372, 6.024], [4.472, 10.071, 8.657], [1.948, 3.514, 7.023], [5.401, 7.988, 14.338], [4.274, 10.457, 10.209], [2.856, 9.693, 6.254], [1.917, 9.659, 17.065], [9.237, 4.696, 13.731], [3.396, 5.779, 9.282], [6.125, 7.96, 11.249], [2.808, 2.47, 14.654], [8.104, 3.951, 9.225], [0.556, 2.949, 9.216], [3.469, 4.04, 6.974], [8.584, 3.092, 15.72], [7.447, 10.14, 7.0], [9.038, 9.549, 11.762], [5.254, 0.256, 11.474], [9.44, 1.988, 13.564], [9.982, 5.557, 12.578], [8.948, 5.62, 11.302], [3.98, 4.497, 8.479], [5.157, 0.792, 7.832], [2.148, 5.544, 10.249], [6.795, 0.099, 10.964], [0.383, 1.418, 13.073], [7.414, 4.981, 6.937], [8.312, 10.224, 10.478], [7.909, 8.233, 13.878], [7.605, 3.587, 21.783], [0.687, 9.227, 21.599], [6.845, 0.305, 22.514], [10.032, 0.902, 21.039], [7.773, 9.506, 18.591], [8.469, 5.476, 21.525], [3.844, 2.828, 20.54], [4.054, 1.354, 17.688], [5.927, 8.124, 22.997], [7.594, 1.568, 21.381], [2.398, 9.651, 26.547], [2.666, 7.026, 17.638], [2.395, 2.967, 25.022], [2.277, 4.376, 20.174], [5.895, 8.216, 25.027], [5.967, 10.325, 17.735], [4.146, 6.812, 24.541], [6.122, 5.618, 22.386], [9.397, 9.647, 26.552], [7.645, 9.334, 24.734], [2.395, 1.591, 26.494], [9.725, 7.435, 20.414], [5.978, 1.229, 19.215], [4.148, 0.302, 26.119], [2.828, 9.488, 21.41], [9.508, 9.43, 20.474], [2.396, 6.841, 26.497], [0.646, 9.334, 24.731], [0.649, 6.813, 24.54], [9.423, 7.768, 23.017], [0.646, 4.084, 24.729], [5.896, 2.968, 25.022], [7.647, 0.3, 26.12], [2.394, 4.399, 26.548], [7.644, 6.814, 24.541], [1.107, 2.759, 20.589], [4.145, 1.563, 24.538], [7.646, 5.551, 26.12], [0.648, 1.562, 24.536], [9.396, 2.967, 25.021], [2.566, 0.184, 19.813], [5.897, 4.396, 26.551], [4.923, 0.204, 21.998], [4.146, 5.551, 26.122], [7.647, 1.563, 24.537], [7.62, 7.097, 22.407], [0.647, 5.55, 26.119], [9.396, 6.838, 26.494], [0.666, 7.256, 22.162], [4.146, 4.085, 24.733], [2.546, 7.867, 22.84], [9.396, 8.217, 25.026], [7.809, 9.265, 21.599], [4.149, 9.337, 24.73], [9.396, 1.587, 26.49], [8.725, 2.188, 18.13], [2.397, 8.217, 25.024], [4.006, 1.971, 22.373], [0.647, 0.302, 26.118], [6.347, 3.766, 20.18], [4.474, 6.716, 22.386], [0.846, 5.478, 21.296], [5.895, 9.645, 26.556], [2.34, 0.645, 22.463], [9.397, 4.397, 26.549], [10.075, 10.389, 18.749], [9.731, 5.462, 19.769], [2.32, 3.308, 15.941], [0.675, 1.97, 22.412], [5.897, 1.585, 26.489], [7.647, 4.085, 24.732], [5.893, 6.836, 26.497], [7.004, 3.181, 13.658], [1.304, 7.829, 16.376], [0.635, 1.492, 11.466], [3.816, 7.504, 19.24], [3.624, 5.804, 20.761], [2.702, 4.986, 16.827], [6.835, 1.187, 16.558], [5.879, 2.732, 22.901], [9.125, 9.378, 17.224], [2.19, 7.981, 20.052], [10.303, 7.141, 12.92], [2.526, 8.45, 14.847], [1.27, 6.07, 15.822], [3.864, 9.702, 14.599], [3.453, 4.177, 18.451], [4.872, 9.802, 16.047], [2.402, 0.638, 18.066], [8.213, 5.676, 18.357], [3.647, 4.223, 11.912], [3.062, 0.858, 14.866], [6.605, 5.554, 17.46], [6.052, 3.787, 17.516], [10.32, 7.959, 17.671], [4.223, 3.064, 14.157], [9.308, 0.5, 16.25], [4.498, 8.208, 20.989], [2.359, 3.123, 22.914], [6.962, 6.385, 15.743], [9.688, 8.815, 13.434], [10.117, 8.612, 15.355], [1.539, 2.382, 13.661], [0.918, 4.944, 18.755], [3.109, 6.692, 12.509], [10.12, 1.967, 19.398], [4.206, 5.415, 16.091], [4.506, 9.05, 18.526], [5.438, 6.452, 18.544], [9.422, 2.941, 22.912], [5.198, 2.881, 19.068], [5.367, 3.508, 12.654], [4.945, 7.178, 12.609], [1.05, 1.974, 18.108]]}, "structure_after_r2SCAN": {"cell_angstrom": [10.5, 10.5, 32.0], "elements": "Si Si O O O Si O Si Si O O Si O O Si O O O O O O Si O O Si Si Si Si O O O Si O O O O Si O Si O O O O O Si O O O Si O O Si O Si O O Si O O O Si O Si O O O O O Si O Si O Hf O Hf O O O O O O O O O Hf Hf Hf Hf O O O O O O O Hf Hf Hf O O O O O Hf Hf O O O O Hf O Hf O O O Hf O Hf Hf O Hf O O Hf O O O O Hf Hf Hf O Hf O O O O O Hf O Hf O O O O Nb O Nb O Nb O O Nb O O O O Nb O O Nb O O O Nb O O O O O O O Nb O O O O Nb O O O O Nb Nb Nb O", "tags": "110100111011100001001011010000100110001000000011011111000101111100111011111111111121212121222112112221222221222212122122121212212121112121111222111111111111111111111111111111111111111111", "positions_angstrom": [[8.521, 1.973, 16.678], [5.742, 7.528, 9.755], [6.332, 1.3, 5.444], [5.753, 5.724, 13.148], [5.314, 8.679, 8.652], [4.929, 1.329, 6.298], [5.268, 1.921, 11.791], [8.264, 4.337, 10.767], [8.726, 3.339, 14.094], [9.841, 3.925, 7.172], [6.753, 4.315, 11.296], [10.218, 2.166, 10.395], [1.139, 5.009, 12.499], [1.359, 10.039, 5.691], [8.41, 9.022, 7.638], [3.289, 8.158, 5.871], [5.456, 6.79, 6.668], [9.219, 3.626, 20.361], [3.045, 9.826, 7.884], [9.927, 9.384, 7.209], [4.524, 6.546, 10.208], [8.284, 3.799, 7.633], [0.595, 10.412, 13.448], [7.553, 9.024, 16.391], [10.483, 0.13, 6.336], [7.114, 7.996, 15.207], [7.74, 1.018, 6.219], [6.879, 6.454, 7.362], [4.402, 2.863, 6.378], [0.426, 1.409, 7.206], [9.245, 0.957, 9.884], [3.821, 6.833, 6.65], [3.861, 0.31, 5.608], [9.25, 3.146, 11.26], [4.783, 10.024, 12.793], [8.003, 7.577, 7.033], [0.567, 2.962, 7.598], [3.082, 6.84, 8.129], [2.594, 5.369, 11.895], [7.867, 2.301, 7.205], [8.279, 9.181, 9.23], [9.19, 0.723, 5.465], [6.716, 6.516, 8.981], [3.444, 5.372, 6.024], [4.472, 10.071, 8.657], [1.948, 3.514, 7.023], [5.62, 8.137, 14.42], [4.351, 10.476, 10.223], [2.856, 9.693, 6.254], [2.108, 9.813, 17.171], [9.331, 4.802, 13.696], [3.422, 5.79, 9.287], [6.14, 7.984, 11.265], [3.015, 2.564, 14.708], [8.104, 3.951, 9.225], [0.556, 2.949, 9.216], [3.469, 4.04, 6.974], [8.707, 3.246, 15.709], [7.447, 10.14, 7.0], [9.153, 9.552, 11.776], [5.35, 0.34, 11.467], [9.676, 2.107, 13.616], [10.136, 5.63, 12.564], [9.17, 5.638, 11.23], [3.98, 4.497, 8.479], [5.157, 0.792, 7.832], [2.217, 5.562, 10.31], [6.89, 0.108, 10.992], [0.588, 1.505, 13.089], [7.414, 4.981, 6.937], [8.391, 10.205, 10.5], [8.118, 8.324, 13.97], [7.666, 3.628, 21.997], [0.71, 9.392, 21.621], [6.768, 0.192, 22.637], [10.062, 1.096, 21.108], [7.979, 9.692, 18.703], [8.49, 5.612, 21.795], [3.903, 3.098, 20.678], [4.218, 1.597, 17.788], [5.963, 8.53, 23.138], [7.58, 1.626, 21.731], [2.384, 9.976, 26.696], [2.83, 7.152, 17.724], [2.382, 3.291, 25.171], [2.318, 4.634, 20.299], [5.882, 8.54, 25.176], [6.171, 10.526, 17.905], [4.133, 7.137, 24.69], [6.056, 6.033, 22.496], [9.384, 9.972, 26.701], [7.632, 9.659, 24.884], [2.382, 1.915, 26.643], [9.682, 7.614, 20.601], [6.103, 1.411, 19.379], [4.135, 0.626, 26.268], [2.79, 9.766, 21.478], [9.51, 9.632, 20.48], [2.383, 7.166, 26.646], [0.633, 9.659, 24.881], [0.636, 7.138, 24.69], [9.381, 8.129, 23.17], [0.632, 4.409, 24.878], [5.883, 3.292, 25.171], [7.634, 0.625, 26.269], [2.38, 4.724, 26.697], [7.631, 7.139, 24.69], [1.181, 2.974, 20.73], [4.132, 1.888, 24.687], [7.633, 5.875, 26.27], [0.635, 1.887, 24.685], [9.383, 3.291, 25.17], [2.702, 0.504, 19.897], [5.884, 4.72, 26.7], [4.878, 0.467, 22.141], [4.132, 5.875, 26.272], [7.634, 1.887, 24.686], [7.633, 7.314, 22.499], [0.634, 5.875, 26.268], [9.383, 7.162, 26.644], [0.606, 7.5, 22.378], [4.133, 4.41, 24.883], [2.512, 8.156, 22.959], [9.383, 8.541, 25.175], [7.764, 9.348, 21.544], [4.136, 9.662, 24.879], [9.383, 1.911, 26.639], [8.962, 2.46, 18.148], [2.384, 8.542, 25.174], [4.036, 2.261, 22.533], [0.634, 0.626, 26.267], [6.445, 3.916, 20.356], [4.434, 7.077, 22.517], [0.908, 5.751, 21.479], [5.882, 9.969, 26.705], [2.317, 0.89, 22.578], [9.384, 4.722, 26.698], [10.235, 10.617, 18.805], [9.725, 5.608, 20.018], [2.533, 3.496, 15.93], [0.694, 2.189, 22.538], [5.884, 1.91, 26.638], [7.634, 4.41, 24.881], [5.88, 7.161, 26.646], [7.186, 3.18, 13.593], [1.522, 8.01, 16.465], [0.756, 1.591, 11.475], [3.913, 7.762, 19.355], [3.634, 6.14, 20.856], [2.934, 5.161, 16.85], [7.059, 1.339, 16.698], [5.824, 3.155, 23.038], [9.326, 9.583, 17.26], [2.289, 8.387, 19.931], [10.455, 7.211, 12.914], [2.798, 8.599, 14.958], [1.504, 6.248, 15.873], [4.109, 9.875, 14.716], [3.508, 4.426, 18.562], [5.146, 9.982, 16.144], [2.57, 0.86, 18.123], [8.283, 5.836, 18.542], [3.796, 4.304, 11.968], [3.233, 0.984, 15.084], [6.717, 5.724, 17.587], [6.14, 3.955, 17.684], [10.492, 8.172, 17.73], [4.448, 3.084, 14.173], [9.527, 0.702, 16.283], [4.501, 8.529, 21.119], [2.361, 3.376, 23.054], [7.152, 6.523, 15.864], [9.874, 8.89, 13.467], [10.359, 8.768, 15.377], [1.806, 2.407, 13.647], [0.87, 5.081, 18.98], [3.246, 6.762, 12.571], [10.274, 2.188, 19.486], [4.453, 5.569, 16.138], [4.698, 9.268, 18.619], [5.565, 6.67, 18.616], [9.458, 3.174, 23.065], [5.294, 3.071, 19.229], [5.532, 3.573, 12.646], [5.071, 7.265, 12.74], [1.241, 2.202, 18.2]]}, "run_times": ["melt and quench of 2 cells with the learned potential PET-MAD, 64 runs (186 atoms): 3,165 to 6,610 s each on 4 vCPUs (AMD EPYC, Intel Xeon).", "r²SCAN relaxation, 128 runs (186 atoms): 113 to 1,153 s each on 16 vCPUs (AMD EPYC, Intel Xeon).", "HSE06 single point, 4 runs (186 atoms): 591 to 1,228 s each on 16 vCPUs (AMD EPYC, Intel Xeon)."]}